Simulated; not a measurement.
{"formula": "Sc2MgAl9", "space_group": "P4/mmm", "property": "plasma frequency and Fermi velocity", "method": {"name": "r²SCAN", "program": "The DFT code and BoltzTraP2 26.3.1", "known_error": "In our tests on 28 metals, its plasma frequencies missed the measured ones by 13% in the median and were mostly too high, most of all in the magnets Fe and FeSn, at 1.7 and 2.6 times the measured."}, "notes": ["BoltzTraP2 interpolated the bands from 1656 irreducible k-points. The sums over the Fermi surface are at 300 K, without spin–orbit coupling. The plasma frequency is Drude's, unscreened. All electrons are taken to have one mean free path λ, which isn't calculated. Correlations that make electrons heavier are left out."], "values": {"plasma_frequency_eV": 5.48, "rms_fermi_velocity_1e5_m_per_s": 7.39, "resistivity_times_mean_free_path_1e-16_ohm_m2": 13.3, "lowest_plasma_frequency_eV": 5.11, "highest_plasma_frequency_eV": 5.65, "resistivity_times_mean_free_path_along_best_axis_1e-16_ohm_m2": 12.7, "resistivity_times_mean_free_path_along_worst_axis_1e-16_ohm_m2": 14.6}, "structure": {"cell": {"a": 4.087, "c": 12.308}, "sites": [["Sc", "2g", 0, 0, 0.3346], ["Mg", "1a", 0, 0, 0], ["Al", "1c", 0.5, 0.5, 0], ["Al", "2e", 0, 0.5, 0.5], ["Al", "2h", 0.5, 0.5, 0.3335], ["Al", "4i", 0, 0.5, 0.166]], "relaxed_in": "r²SCAN", "starting_structure": "a calculated one from the Alexandria database"}, "ground_state": {"method": "r²SCAN", "program": "dft", "energy_above_hull_meV_per_atom": 22, "magnetic_order": "none"}, "notes_on_the_results": {"notes": ["The plasma frequency is 5.65 eV in the ab plane and 5.11 along c, with a root mean square of 5.48. On their own k-mesh, these sums have 0.36 states per eV and atom at the Fermi level.", "The resistivity times λ is 12.7 × 10⁻¹⁶ Ω m² in the ab plane and 14.6 along c, with a harmonic mean of 13.3."]}, "run_times": {"this_property": ["r²SCAN single point with band energies (12 atoms, 256 k-points, bands at 50 k-points): 14 s on 4 vCPUs (AMD EPYC).", "r²SCAN single point with band energies, 8 runs (12 atoms, 256 k-points): from 7 s (bands at 112 k-points) to 22 s (bands at 1,656 k-points) on 16 vCPUs, summing to 93 s.", "BoltzTraP2, band interpolation and Boltzmann transport, 5 runs (12 atoms, 8 bands): from 10 s (50 irreducible k-points) to 26 s (1,656 irreducible k-points) on 4 vCPUs (Intel Xeon), summing to 72 s.", "Together these used 31 vCPU-minutes."]}}